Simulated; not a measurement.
{"formula": "Zr2NiAl2", "space_group": "C2/c", "property": "plasma frequency and Fermi velocity", "method": {"name": "r²SCAN", "program": "The DFT code and BoltzTraP2 26.3.1", "known_error": "In our tests on 28 metals, its plasma frequencies missed the measured ones by 13% in the median and were mostly too high, most of all in the magnets Fe and FeSn, at 1.7 and 2.6 times the measured."}, "notes": ["BoltzTraP2 interpolated the bands from 320 irreducible k-points. The sums over the Fermi surface are at 300 K, without spin–orbit coupling. The plasma frequency is Drude's, unscreened. All electrons are taken to have one mean free path λ, which isn't calculated. Correlations that make electrons heavier are left out."], "values": {"plasma_frequency_eV": 2.7, "rms_fermi_velocity_1e5_m_per_s": 2.35, "resistivity_times_mean_free_path_1e-16_ohm_m2": 16.9, "lowest_plasma_frequency_eV": 2.01, "highest_plasma_frequency_eV": 3.24, "resistivity_times_mean_free_path_along_best_axis_1e-16_ohm_m2": 11.7, "resistivity_times_mean_free_path_along_worst_axis_1e-16_ohm_m2": 28.6}, "structure": {"cell": {"a": 9.477, "b": 5.509, "c": 6.896, "beta": 103.84}, "sites": [["Zr", "8f", 0.1425, 0.1046, 0.144], ["Ni", "4e", 0, 0.6909, 0.25], ["Al", "8f", 0.1237, 0.3881, 0.4902]], "relaxed_in": "r²SCAN", "starting_structure": "a calculated one from the Alexandria database"}, "ground_state": {"method": "r²SCAN", "program": "dft", "energy_above_hull_meV_per_atom": 99, "magnetic_order": "none"}, "notes_on_the_results": {"notes": ["The plasma frequency is 3.24 eV along b, 2.69 at 11° from c and 2.01 at 11° from the normal to the bc plane, with a root mean square of 2.70. On their own k-mesh, these sums have 0.88 states per eV and atom at the Fermi level.", "The resistivity times λ is 11.7 × 10⁻¹⁶ Ω m² along b, 17.4 at 12° from c and 28.6 at 12° from the normal to the bc plane, with a harmonic mean of 16.9."]}, "run_times": {"this_property": ["r²SCAN single point with band energies, 3 runs (10 atoms, 245 k-points): from 13 s (bands at 140 k-points) to 24 s (bands at 320 k-points) on 16 vCPUs, summing to 56 s.", "BoltzTraP2, band interpolation and Boltzmann transport, 2 runs (10 atoms, 8 bands): 3 s (140 irreducible k-points) and 4 s (320 irreducible k-points) on 4 vCPUs (AMD EPYC).", "Together these used 15 vCPU-minutes."]}}